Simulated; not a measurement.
{"film": "RuAl", "face": "RuAl(100)", "precursor": "RuO4", "co_reactants": ["Al(CH3)3"], "about": "A calculated cycle of thermal atomic layer deposition (ALD), in growth on one face of the film itself, so it says nothing of nucleation on another material. Its values are calculated, and use a measurement only where they say so. The precursor and the process may never have been tried, and volatility wasn't calculated. * marks an adsorbed species, (g) a gas and (s) a solid. Formulas show which atoms are joined, and no multiple bonds.", "caveat": "In rev-vdW-DF2's tests of this slab with Cl, CO and an adatom, a finer k-mesh than the energies' moved an energy of adsorption by up to 0.02 eV (0.9%), a wider cell (where the site was the same) by 0.02 eV (0.9%), and more held layers by 0.02 eV (1.2%), where the percentages are of those energies' mean size.", "series": ["Thermal ALD on RuAl(100) with Al(CH3)3, in which the metal's precursor changes", "Thermal ALD on RuAl(100) from RuO4, in which the co-reactant changes", "Thermal ALD from RuO4 and Al(CH3)3, in which the film or its face changes"], "conditions": "RuO4 at 10 Pa for 2 s, then Al(CH3)3 at 100 Pa for 10 s, each followed by 5 s in vacuum. Single Al(CH3)3 units are in equilibrium with larger molecules, which are taken to land as such units with no barrier.", "method": {"slab": "The slab was cut from the crystal at rev-vdW-DF2's lattice (a = 2.993 Å), and is 8.8 Å thick, with its lowest 57% of atoms held and Al outermost. In rev-vdW-DF2 it had the lowest surface energy of 8 endings of 5 low-index faces that aren't polar, each in its smallest cell, at chemical potentials midway between those of the film's equilibria with its two neighbouring solids.", "dft": "Plane-wave PAW DFT in our DFT code. Each adsorbed fragment and each step was calculated alone on a slab about 11 to 14 Å wide. Learned potentials proposed poses and paths, and rev-vdW-DF2 gave the structures and the adsorbates' harmonic vibrations. r²SCAN+rVV10, optB88-vdW and RPBE are single points on those. optB88-vdW is close kin to rev-vdW-DF2, so their agreement shows little. RPBE has no dispersion, and can leave a molecule unbound on those structures, which acts as a false barrier to its landing, so its kinetics means little for bulky precursors.", "network": "The steps were listed by rule: the loss of each ligand, the scissions of small fragments, chosen transfers of H and of ligands, and the ways to volatile products. A step outside that list may be faster. A metal complex or silane that any of our cycles doses is taken only in the pose in which it lands, even where a step makes it on the face. Some have a form that is lower by 0.2 to about 2 eV, so such a step can be far too slow. No step here joins C* to C2*, which can matter. The co-reactant by itself runs on all this cycle's steps, which depend on the precursor's ligands, so its own deposit, and whether growth counts as self-limited, can differ greatly between cycles on one face.", "rates": "Harmonic transition-state theory, on the adsorbates' own modes less a saddle's lowest, with those under 50 cm⁻¹ raised to that, and ideal gases with their full entropy. There's no tunnelling, and equivalent paths count once. Diffusion and a molecule's landing in its adsorbed state are assumed to have no barrier. An atom joins or leaves a solid, with no barrier, as a bare adatom. On a flat face a lone one usually lies well above the solid, so the last ligand may leave more easily at a real step or island. A metal atom can also do so with one of the face's O, as at a kink, and in a further run with one halogen. Either can give etching, which may or may not be real. Where DFT's layers of a compound film's own elements, or of Al or Zn, gather into islands, atoms also pass straight between those and the solids, which can speed etching as well as growth, though a step's values are a lone adatom's. Other atoms first have to leave theirs.", "simulation": "Our own mean-field rate equations, with 15 sites a nm² and nothing fitted to measurements, ran from the clean face for up to 100 cycles. Residues can go on building up for thousands, so even a growth that isn't marked as still changing may later fall, or stop. By-products never return, one with a metal, Si or B but no C or H leaves no faster than its vapour pressure in that functional allows (where it isn't also a reactant, and the calculated solids and 100 Pa of O2 can make it up; RPBE's is often many powers of ten above the others', and can give false etching), and the face keeps its structure. In a cycle, residues stay on top and block the face, and a solid that their chemical potentials favour is only noted. The precursor was also run by itself, on the steps that all its cycles on this face share, and once more with its metal's carbides, nitrides, oxides and phosphides free to grow and one atomic layer of the film within reach. Any carbon of its own can also become graphite, with no barrier, in a third such run, and in no other. In those three its own O, and its N except on a nitride, are crowded as its other fragments are. No other solid has a surface of its own, so the model can miss the growth of an oxide that ends a real window. The cycles ended sooner only where they repeated exactly, or were very slow to integrate. Any others are marked as still changing if their deposit varied by over 5% plus 0.005 atoms a nm² in the last 30, unless they swing. A swing's mean can depend on the time steps. The metal and each calculated compound of the film's two elements can grow, with no barrier to nucleation or to mixing, though a bare metal atom reaches a compound only through its pure solid, and one atomic layer of the earlier film can react in each cycle, or in the whole of a reactant's run by itself. Many windows rest on that depth. Bare foreign adatoms that are under 1e-20 a site name no solid, unless the face also holds islands of them, or bare carbon chains.", "crowding": "A fragment's binding weakens as in DFT's layers of it, or of one with the same two or more atoms other than H, and steeply beyond the densest, which a small cell can make too sharp for a large ligand. Any other, and NH3, is raised by the layer's spreading pressure times its van der Waals footprint, and if it's volatile by at most its binding. Any attraction in DFT's layers is left out, unless single atoms gather into islands. A gas with a calculated vapour pressure counts as volatile above 1e-4 Pa, a sharp switch that can itself start or stop the growth. Only this cycle's own layers lend their curves, so another cycle on this face may crowd the same fragment differently. A molecule that may lie on top of the layer takes almost no room, so one that evaporates slowly can pile up past a layer. A metal complex's saddle is raised as its reactants are, and any other by the mean of its two sides. There are no hydrogen bonds between unlike species, so NH3 and H2O are hindered too much. In 5678 of our rev-vdW-DF2 calculations of a fragment or a saddle in a layer of another, made after this rule was chosen, the mean rise was 0.52 eV, and 0.80 eV by this rule, whose mean error was 0.50 eV (77% of the rises' mean size). 40% of those layers were of O, CO, Cl or F, and 75% on pure metals. A full layer can jam, since a step's products need their whole size in it, which can give a false lack of growth. Growth can be very sensitive to those sizes: making one residue 7% smaller cut one cycle's a hundredfold, and giving fragments that differ only in H their own sizes, in place of one, moved some onsets by over 200 K, in several functionals alike. The model also assumes that H crowds only H, that bare metal atoms crowd only each other, that a co-reactant's own O, N, halogen, Si, B, Al or Zn species crowd only each other (but for O beside a halide or oxide precursor), and that all the rest crowd each other. In DFT's layers those groups do crowd each other. The assumption stands in for a real layer's defects and for reactions on top of it, so the groups' amounts can add up to more than a real face holds. One further run has a single group."}, "checks_against_measurements": ["This model missed our pass mark against published processes (70% of each outcome right, and temperatures within 50 K, better than guessing their median and 75% in order). So did an earlier version, whose cases guided its changes. It ran at its own doses, on flat faces, and is fitted to no case, but wasn't built blind to any. Growth counted, self-limited or not, at any temperature that the paper tried, unless one foreign solid stayed favoured. The figures are rev-vdW-DF2's. Its new cases are too few for a pass. Of 6 processes that grew the metal, it grew it in 3, but all of those are just old cases with one more dose. In 6 that grew an oxide or a nitride, it grew no metal, but nothing else either. For 7 precursors, its temperatures of decomposition were a mean 219 K from the published ones (42% of the absolute temperature; +162 K with its sign), or 120 K (23%; +40 K) if their carbon can become graphite, against 85 K for guessing their median. Many of the published ones are only upper bounds, and one is disputed. On the old cases, which are no test of the changes, it grew the metal in 19 of the 24 that did (RPBE in 4, and rev-vdW-DF2 in 2 if every adsorbate crowds every other), and wrongly in 3 of the 11 that didn't. It was off by 78 K (16%; +58 K) in 18 lowest reported temperatures of growth, against 47 K for guessing, and by 267 K (50%; +255 K) in 8 of decomposition, or 126 K (24%; +37 K) with graphite, against 86 K. Temperatures outside 50 to 650 °C count as those ends, and without graphite 9 of the 15 precursors didn't decompose below 650 °C. Most of the processes that grew the metal burn the ligands of Ru, Rh or Ir, and none confirms the model's growth from a chloride, or of a silicide or an aluminide.", "Against the tabulated enthalpies of 26 whole reactions of 12 precursors (halides, carbonyls and RuO₄), for each molecule of precursor, the mean absolute error was 1.57 eV (47% of the mean size) in rev-vdW-DF2, 1.59 (47%) in r²SCAN+rVV10, 1.94 (57%) in optB88-vdW and 1.76 (52%) in RPBE. Every one was too far uphill in every method, so the methods' spread doesn't show this error. VASP repeated three of them in all but RPBE, and was a further 0.05 to 0.36 eV uphill (2% to 13% of the error). In rev-vdW-DF2, 93 differences between them of over 0.3 eV (5.1 on average) were 15% off, and 95% had the right sign. So rev-vdW-DF2 missed our pass mark (0.5 eV and 15%). For 3 that burn two precursors' ligands, the mean absolute error was 5.53 eV (8.9% of the mean size) in rev-vdW-DF2, 4.46 (7.1%) in r²SCAN+rVV10, 5.67 (9.1%) in optB88-vdW and 4.88 (7.8%) in RPBE. So rev-vdW-DF2 missed our pass mark (the same).", "Against 15 barriers of small molecules on Ru, Rh, Ir and NiAl, derived from measurements (three are those of functionals that match molecular beams, one of them RPBE), the mean absolute error was 0.41 eV (46% of the mean size) in rev-vdW-DF2, 0.50 (55%) in r²SCAN+rVV10, 0.35 (39%) in optB88-vdW and 0.16 (18%) in RPBE. On average rev-vdW-DF2 put the 7 from the gas 0.56 eV (77%) too low, the 5 splittings on the surface 0.29 eV (31%) too low and the 3 recombinations 0.28 eV (22%) too high. In rev-vdW-DF2, 29 differences between them of over 0.2 eV (0.87 on average) were 58% off, and 86% had the right sign. So rev-vdW-DF2 missed our pass mark (0.2 eV and 25%, with differences under 50% off and 85% right in sign). RPBE met it. Trends between faces are barely tested. No measured case had a halogen, a precursor or a large ligand, or was on Mo or a silicide.", "Against 9 binding energies of H, O and small molecules on Ru, Rh and Ir, derived from measurements, the mean absolute error was 0.33 eV (29% of the mean size) in rev-vdW-DF2, 0.49 (43%) in r²SCAN+rVV10, 0.33 (29%) in optB88-vdW and 0.29 (25%) in RPBE. In rev-vdW-DF2, all of them were too strong. RPBE's error is mostly that of NH₃ and two alkanes, which it binds too weakly or not at all. In rev-vdW-DF2, 7 differences between them of over 0.2 eV (0.61 on average) were 25% off, and 100% had the right sign. So rev-vdW-DF2 missed our pass mark (0.2 eV and 25%, with differences under 50% off and 85% right in sign). Trends between faces are barely tested. No measured case had a halogen, a precursor or a large ligand, or was on Mo or a compound."], "this_network": {"fragments": 44, "steps": {"with a saddle": 66, "with no saddle on their lowest proposed path": 1, "with an estimated top": 3}, "layers": 13}, "how_steps_are_given": "Each functional's list is the reaction energy and the barrier (electronic, in eV), and log10 of the rate constant per second at 200, 300 and 400 °C. All are for the bare face, and count from reactants that lie apart, so crowding changes them. A rate is the constant times each reactant's coverage, and a landing's is for one site at its dose's pressure. The bonds and the prefactor are rev-vdW-DF2's, and the prefactor goes with the electronic barrier at 300 °C. The lists of fastest steps rank only scissions, chosen transfers and desorption, and not additions or most other reverse steps, which may be faster.", "cycle": {"simulation": "rev-vdW-DF2's at 400 °C", "outcome": "no growth of RuAl, with solid Al2O3 favoured; the co-reactant by itself, from the clean face, goes on depositing its own metal", "route": "A closed route for one unit of film, which doesn't run at any useful rate. It's pieced together from the commonest steps in any of that simulation's cycles, with a preference for taking up a co-reactant and for ordinary by-products.", "net": {"reaction": "Al(CH3)3(g) + RuO4(g) → RuAl(s) + 3/2 C2H6(g) + 2 O2(g)", "electronic energy, and free energy at 200, 300 and 400 °C with each gas at 1 bar, in eV": {"rev-vdW-DF2": [1.1, 0.5, 0.35, 0.22], "r²SCAN+rVV10": [0.38, -0.23, -0.37, -0.51], "optB88-vdW": [1.4, 0.8, 0.65, 0.52], "RPBE": [1.33, 0.73, 0.58, 0.44]}, "agreement": "The functionals disagree on the sign at 300 °C, where they differ by up to 1.02 eV, or 209% of its mean size.", "by_other_methods": {"about": "Enthalpy at 298 K, partly from measurement. The gases and the solid's free atoms are in each method, in Gaussians, with rev-vdW-DF2's vibrations. The atoms condense by their elements' measured enthalpies of sublimation (CRC Handbook, 2000), and a compound forms from its elements in rev-vdW-DF2. It has no spin–orbit coupling, whose lowering of a heavy atom would put deposition further downhill. No rate or simulation uses it. Against the tabulated enthalpies of 12 reductions of gaseous halides and oxides by H₂, the mean absolute error was 0.46 eV (20% of the mean size) in ωB97M-V, 0.55 (23%) in ωB97M(2) and 0.35 (15%) in CCSD(T). So ωB97M-V missed our pass mark (0.5 eV and 15%). On the 26 reactions by which the slabs' methods were checked, the mean absolute error was 0.72 eV (21% of the mean size) in ωB97M-V, 0.85 (25%) in ωB97M(2) and 0.32 (9.4%) in CCSD(T). On the 3 that burn ligands, the mean absolute error was 1.68 eV (2.7% of the mean size) in ωB97M-V, 1.68 (2.7%) in ωB97M(2) and 0.32 (2.1%) in CCSD(T) (on the 1 that gave a value). No scored case had Rh or Ir.", "enthalpy_at_25_°C_eV": {"CCSD(T)": 0.08, "ωB97M-V": -1.7, "ωB97M(2)": 0.59}}}, "doses": [{"dose": "RuO4", "sum": "RuO4(g) → Ru(s) + 4 O*", "steps": [{"step": "RuO4(g) → RuO4*", "rev-vdW-DF2": [-7.87, 0.0, 3.8, 3.8, 3.7], "r²SCAN+rVV10": [-8.28, 0.0, 3.8, 3.8, 3.7], "optB88-vdW": [-8.34, 0.0, 3.8, 3.8, 3.7], "RPBE": [-6.24, 0.0, 3.8, 3.8, 3.7]}, {"step": "RuO4* → RuO3* + O*", "rev-vdW-DF2": [-0.16, 0.74, 5.5, 6.9, 7.9], "r²SCAN+rVV10": [-0.05, 0.77, 5.3, 6.7, 7.7], "optB88-vdW": [-0.08, 0.76, 5.3, 6.7, 7.7], "RPBE": [-0.36, 0.73, 5.7, 7.0, 8.0], "bonds_at_the_saddle": "Ru–O 3.14 Å", "log10_prefactor": 13.4}, {"step": "RuO3* → RuO2* + O*", "rev-vdW-DF2": [-0.87, 0.32, 9.9, 10.4, 10.9], "r²SCAN+rVV10": [-1.06, 0.31, 9.9, 10.5, 10.9], "optB88-vdW": [-0.94, 0.31, 10.0, 10.6, 11.0], "RPBE": [-1.14, 0.32, 9.9, 10.5, 10.9], "bonds_at_the_saddle": "Ru–O 2.69 Å", "log10_prefactor": 13.3}, {"step": "RuO2* → RuO* + O*", "note": "Its top isn't a converged saddle, but is held where a learned potential's was.", "rev-vdW-DF2": [0.04, 0.55, 6.6, 7.6, 8.3], "r²SCAN+rVV10": [0.44, 0.9, 2.8, 4.4, 5.6], "optB88-vdW": [-0.05, 0.47, 7.4, 8.3, 8.9], "RPBE": [0.15, 0.71, 4.8, 6.2, 7.1], "log10_prefactor": 12.4}, {"step": "RuO* → Ru(s) + O*, as at a kink, with no saddle by assumption", "reaction_energy_eV": {"rev-vdW-DF2": -1.97, "r²SCAN+rVV10": -2.04, "optB88-vdW": -1.88, "RPBE": -1.68}}]}, {"dose": "Al(CH3)3", "sum": "Ru(s) + Al(CH3)3(g) + 4 O* → RuAl(s) + 3/2 C2H6(g) + 2 O2(g)", "steps": [{"step": "Al(CH3)3(g) → Al(CH3)3*", "rev-vdW-DF2": [-1.49, 0.0, 5.0, 4.9, 4.9], "r²SCAN+rVV10": [-1.71, 0.0, 5.0, 4.9, 4.9], "optB88-vdW": [-1.47, 0.0, 5.0, 4.9, 4.9], "RPBE": [-0.55, 0.0, 4.2, 3.4, 2.9]}, {"step": "Al(CH3)3* → Al(CH3)2* + CH3*", "rev-vdW-DF2": [0.43, 0.95, 3.7, 5.4, 6.6], "r²SCAN+rVV10": [0.63, 1.13, 1.8, 3.8, 5.3], "optB88-vdW": [0.37, 0.91, 4.1, 5.8, 6.9], "RPBE": [0.24, 0.85, 4.7, 6.3, 7.3], "bonds_at_the_saddle": "Al–C 3.68 Å", "log10_prefactor": 13.7}, {"step": "Al(CH3)2* → Al(CH3)* + CH3*", "rev-vdW-DF2": [0.34, 0.6, 6.4, 7.4, 8.2], "r²SCAN+rVV10": [0.66, 0.93, 2.8, 4.5, 5.7], "optB88-vdW": [0.33, 0.55, 6.9, 7.9, 8.6], "RPBE": [0.27, 0.68, 5.5, 6.7, 7.6], "bonds_at_the_saddle": "Al–C 3.56 Å", "log10_prefactor": 12.7}, {"step": "Al(CH3)* → Al* + CH3*", "rev-vdW-DF2": [-0.21, 0.18, 10.7, 11.0, 11.3], "r²SCAN+rVV10": [-0.04, 0.4, 8.4, 9.1, 9.6], "optB88-vdW": [-0.28, 0.11, 11.5, 11.7, 11.8], "RPBE": [-0.32, 0.21, 10.4, 10.8, 11.1], "bonds_at_the_saddle": "Al–C 2.97 Å", "log10_prefactor": 12.7}, {"step": "2 CH3* → C2H6*", "times": "3/2", "rev-vdW-DF2": [0.29, 2.75, -15.9, -10.7, -7.1], "r²SCAN+rVV10": [0.14, 2.68, -15.1, -10.1, -6.6], "optB88-vdW": [0.4, 2.81, -16.5, -11.3, -7.6], "RPBE": [0.23, 2.67, -15.0, -10.0, -6.5], "bonds_at_the_saddle": "C–C 2.35 Å", "log10_prefactor": 13.4}, {"step": "C2H6* → C2H6(g)", "times": "3/2", "rev-vdW-DF2": [0.2, 0.2, 11.9, 12.1, 12.2], "r²SCAN+rVV10": [0.21, 0.21, 11.8, 12.0, 12.1], "optB88-vdW": [0.25, 0.25, 11.4, 11.7, 11.8], "RPBE": [-0.08, 0.0, 13.0, 13.1, 13.1], "log10_prefactor": 13.9}, {"step": "Ru(s) + Al* → RuAl(s)", "reaction_energy_eV": {"rev-vdW-DF2": -2.03, "r²SCAN+rVV10": -2.45, "optB88-vdW": -1.98, "RPBE": -2.0}}, {"step": "2 O* → O2*, with no saddle by assumption", "times": "2", "note": "Many starts of O2* fell apart as they relaxed on the learned potential PET-MAD, so the simulation lets it split and rejoin with no saddle, beside any path that has one. DFT didn't test that.", "reaction_energy_eV": {"rev-vdW-DF2": 3.64, "r²SCAN+rVV10": 3.68, "optB88-vdW": 3.77, "RPBE": 3.48}}, {"step": "O2* → O2(g)", "times": "2", "rev-vdW-DF2": [3.43, 3.43, -19.9, -13.7, -9.3], "r²SCAN+rVV10": [3.19, 3.19, -17.4, -11.6, -7.6], "optB88-vdW": [3.6, 3.6, -21.8, -15.2, -10.7], "RPBE": [2.89, 2.89, -14.2, -8.9, -5.3], "log10_prefactor": 16.4}]}]}, "competing_reactions": {"fastest_steps_of_each_reactant_and_ligand": {"RuO4*": [{"step": "RuO4* → RuO3* + O*", "values": "as above"}, {"step": "RuO4* → RuO4(g)", "rev-vdW-DF2": [7.87, 7.87, -65.1, -50.6, -40.4], "r²SCAN+rVV10": [8.28, 8.28, -69.4, -54.2, -43.5], "optB88-vdW": [8.34, 8.34, -70.1, -54.7, -43.9], "RPBE": [6.24, 6.24, -47.7, -36.2, -28.2], "log10_prefactor": 18.7}], "Al(CH3)3*": [{"step": "Al(CH3)3* → Al(CH3)3(g)", "rev-vdW-DF2": [1.49, 1.49, 3.7, 6.3, 8.1], "r²SCAN+rVV10": [1.71, 1.71, 1.4, 4.4, 6.5], "optB88-vdW": [1.47, 1.47, 3.9, 6.5, 8.2], "RPBE": [0.55, 0.55, 13.0, 13.1, 13.1], "log10_prefactor": 19.4}, {"step": "Al(CH3)3* → Al(CH3)2* + CH3*", "values": "as above"}], "CH3*": [{"step": "CH3* → CH2* + H*", "rev-vdW-DF2": [0.78, 1.94, -7.1, -3.8, -1.4], "r²SCAN+rVV10": [1.02, 2.0, -7.7, -4.3, -1.8], "optB88-vdW": [0.7, 2.04, -8.2, -4.7, -2.2], "RPBE": [0.83, 2.09, -8.7, -5.1, -2.5], "bonds_at_the_saddle": "C–H 1.45 Å", "log10_prefactor": 13.3}, {"step": "CH3* → CH3(g)", "rev-vdW-DF2": [2.35, 2.35, -8.4, -4.3, -1.4], "r²SCAN+rVV10": [2.12, 2.12, -5.9, -2.2, 0.3], "optB88-vdW": [2.38, 2.38, -8.7, -4.5, -1.6], "RPBE": [2.03, 2.03, -5.0, -1.5, 1.0], "log10_prefactor": 16.4}]}, "the_precursor_alone": {"about": "One dose and purge of the precursor on the clean face at 400 °C, in rev-vdW-DF2's simulation.", "gases_given_off_less_taken_up_per_nm2": {"RuO4(g)": -5.8, "RuO3(g)": 0.018}, "left_on_each_nm2": {"O*": 23, "AlO*": 0.58}, "one_of_its_routes": "RuO4(g) → Ru(s) + 4 O*", "steps": [{"step": "RuO4(g) → RuO4*", "values": "as above"}, {"step": "RuO4* → RuO3* + O*", "values": "as above"}, {"step": "RuO3* → RuO2* + O*", "values": "as above"}, {"step": "RuO2* → RuO* + O*", "values": "as above"}, {"step": "RuO* → Ru(s) + O*, as at a kink, with no saddle by assumption", "values": "as above"}]}, "by_thermodynamics": {"about": "Each reactant's most favourable overall reaction by itself or with the film, whatever its rate, among the calculated solids and this network's gases, by rev-vdW-DF2's free energy at 300 °C.", "RuO4": {"reaction": "8/3 RuAl(s) + RuO4(g) → 4/3 Al2O3(s) + 11/3 Ru(s)", "electronic energy, and free energy at 200, 300 and 400 °C with each gas at 1 bar, in eV": {"rev-vdW-DF2": [-14.75, -13.43, -13.17, -12.92], "r²SCAN+rVV10": [-15.98, -14.67, -14.41, -14.16], "optB88-vdW": [-15.32, -14.0, -13.75, -13.49], "RPBE": [-11.59, -10.28, -10.02, -9.76]}, "agreement": "The functionals agree on the sign at 300 °C, where they differ by up to 4.39 eV, or 34% of its mean size."}, "Al(CH3)3": {"reaction": "2 RuAl(s) + Al(CH3)3(g) → Ru2Al3(s) + 3/4 C(s) + 9/4 CH4(g)", "electronic energy, and free energy at 200, 300 and 400 °C with each gas at 1 bar, in eV": {"rev-vdW-DF2": [-2.11, -2.4, -2.47, -2.52], "r²SCAN+rVV10": [-2.29, -2.58, -2.64, -2.7], "optB88-vdW": [-1.95, -2.24, -2.3, -2.36], "RPBE": [-1.98, -2.27, -2.34, -2.4]}, "agreement": "The functionals agree on the sign at 300 °C, where they differ by up to 0.34 eV, or 14% of its mean size."}}, "decomposition_in_the_gas": {"method": "Single points in Gaussian bases in our DFT code, on PBE0-D3(BJ) structures, for the single steps that a search with the learned potential OrbMol-v2 found likeliest. Saddles have transition-state theory's rates, and bonds that break without one a ceiling, from rejoining at every collision. The rates are for 10 Pa of the vapour in 100 Pa of N2, and are forward ones alone, so less is lost where the products rejoin. Surfaces, chains and routes of several steps aren't counted, and can be far faster. Against 5 measured rates of silanes' and aluminium alkyls' eliminations at high pressure, the rates were off by a mean factor of 18.1 in ωB97M-V, 19.8 in PBE0-D3(BJ) and 86.0 in r²SCAN-D4. As free-energy barriers, in ωB97M-V, 8 differences between them of over 0.2 eV (0.68 on average) were 29% off, and 100% had the right sign. So ωB97M-V missed our pass mark (tenfold, with differences under 50% off and 85% right in sign). No transition metal's rate was checked, nor the slowing at low pressure. These rates aren't in the simulation.", "RuO4": {"fastest_at_400_°C": "RuO4 → RuO3 + O", "doubts": ["Some of these results are doubtful; see the notes after them."], "log10 of a ceiling on the calculated channels' forward rate per second at 200, 300 and 400 °C": {"ωB97M-V": [-20.2, -14.3, -10.3], "PBE0-D3(BJ)": [-25.2, -18.4, -13.7], "r²SCAN-D4": [-33.4, -25.1, -19.3], "ωB97M(2)": [-27.5, -20.3, -15.3], "CCSD(T)": [-25.0, -18.2, -13.6]}, "notes_on_the_results": {"doubts": ["The total lacks RuO4 → RuO2 + O2, which has no rate but may be faster."]}}, "Al(CH3)3": {"fastest_at_400_°C": "Al(CH3)3 → Al(CH3)2 + CH3", "log10 of a ceiling on the calculated channels' forward rate per second at 200, 300 and 400 °C": {"ωB97M-V": [-21.6, -14.8, -9.9], "PBE0-D3(BJ)": [-18.9, -12.6, -8.1], "r²SCAN-D4": [-17.6, -11.4, -7.1], "ωB97M(2)": [-21.1, -14.3, -9.6], "CCSD(T)": [-20.3, -13.7, -9.0]}}}}, "simulated_growth": {"about": "Simulated every 25 °C. Growth is the metal's atoms a nm² in the last cycle, and counts from 0.15. It's unlimited, as in chemical vapour deposition, if it's over 30 or if a dose of the precursor by itself still deposits over a quarter as much after 200 to 1,900 s of it, on the shared steps, which lack any traps or routes that this cycle's add. That deposit may then still be changing, by tenfold or more. What one reactant deposits otherwise is named at about that share, and etching is a net loss of the metal. Such rates assume an endless supply of gas. Self-limited growth needn't be saturated, since the cycle may clear the residues that stop a reactant by itself. A window is where growth is self-limited, the metal's share of the deposit is within 9 at.% of the film's, the precursor doesn't go on depositing with its residues, and no foreign solid is named. One is named only if it's favoured at the end of every dose (in unlimited growth, of the precursor's), among the elements and the incomplete set of compounds, nearly all binary, that were calculated. The face also has to hold over one atom a nm² of each of its foreign elements, even if only in whole ligands, so a solid may be favoured within a window too. Of several, the one that gains most for each of its atoms is named, though another may be more stable. All four functionals put every checked deposition from a halide, a carbonyl or RuO4 too far uphill, by about half of its enthalpy's mean size, so a lack of growth, or etching, may be false even where they agree.", "doubt": "Near or below the simulated amounts of O*, DFT's layers rebuild the face or react, so their saturation is unsure, and a real face may go on reacting.", "rev-vdW-DF2": {"outcomes": {"50 to 300 °C": "no growth of RuAl, with solid Al2O3 favoured", "325 to 650 °C": "no growth of RuAl, with solid Al2O3 favoured; the co-reactant by itself, from the clean face, goes on depositing its own metal"}, "°C": [100, 150, 200, 250, 300, 350, 400], "Ru in a cycle": [0, 0, 0, 0, 0, 0, 0], "Al in a cycle": [0, 0, 0, 0, -0.01, -0.013, 0], "Ru from the precursor alone": [0, 0, 0, 0, 0, 0.013, 0], "atoms from Al(CH3)3 alone, in one dose after a long exposure of the clean face": [0, 0, 0.0091, 0, 0.023, 0.56, 5.3], "still_changing_in_the_last_cycle": "325 to 350 °C", "where_the_film_loses_almost_only_Al,_which_can't_last": "375 °C", "at_400_°C_where_the_cycles_give_no_growth": {"left_on_each_nm2": {"O*": 23, "AlO*": 5.5}, "most_limiting_step": "The face is still slowly filling with O, of which the doses remove less than they bring."}}, "r²SCAN+rVV10": {"outcomes": {"50 to 250 °C": "no growth of RuAl, with solid Al2O3 favoured", "275 to 650 °C": "no growth of RuAl, with solid Al2O3 favoured; the co-reactant by itself, from the clean face, goes on depositing its own metal"}, "°C": [100, 150, 200, 250, 300, 350, 400], "Ru in a cycle": [0, 0, 0, 0, 0, 0, 0], "Al in a cycle": [0, 0, 0, 0, 0, 0, 0], "Ru from the precursor alone": [0.013, 0, 0.019, 0, 0, 0, 0], "atoms from Al(CH3)3 alone, in one dose after a long exposure of the clean face": [0, 0, 0.0057, 0.021, 0.78, 8.7, 68], "at_400_°C_where_the_cycles_give_no_growth": {"left_on_each_nm2": {"O*": 23}, "most_limiting_step": "The face is still slowly filling with O, of which the doses remove less than they bring."}}, "optB88-vdW": {"outcomes": {"50 to 325 °C": "no growth of RuAl, with solid Al2O3 favoured", "350 to 650 °C": "no growth of RuAl, with solid Al2O3 favoured; the co-reactant by itself, from the clean face, goes on depositing its own metal"}, "°C": [100, 150, 200, 250, 300, 350, 400], "Ru in a cycle": [0.0077, 0, 0, 0, 0, 0, 0], "Al in a cycle": [0, 0, 0, 0, -0.017, 0, 0], "Ru from the precursor alone": [0, 0.013, 0, 0, 0, 0.016, 0], "atoms from Al(CH3)3 alone, in one dose after a long exposure of the clean face": [0, 0, 0.0087, 0, 0.008, 0.31, 3.1], "still_changing_in_the_last_cycle": "325 °C", "at_400_°C_where_the_cycles_give_no_growth": {"left_on_each_nm2": {"O*": 23, "AlO*": 5.5}, "most_limiting_step": "The face is still slowly filling with O, of which the doses remove less than they bring."}}, "RPBE": {"outcomes": {"50 to 375 °C": "no growth of RuAl, with solid Al2O3 favoured", "400 to 650 °C": "no growth of RuAl, with solid Al2O3 favoured; the co-reactant by itself, from the clean face, goes on depositing its own metal"}, "°C": [100, 150, 200, 250, 300, 350, 400], "Ru in a cycle": [0, 0, 0, 0, 0, 0, 0], "Al in a cycle": [0, 0, 0, 0, -0.022, 0, 0], "Ru from the precursor alone": [0, 0, 0, 0, 0, 0, 0], "atoms from Al(CH3)3 alone, in one dose after a long exposure of the clean face": [0, 0, 0, 0.021, 0.059, 0.11, 0.18], "still_changing_in_the_last_cycle": "325 °C", "where_the_film_loses_almost_only_Al,_which_can't_last": "300 °C", "at_400_°C_where_the_cycles_give_no_growth": {"left_on_each_nm2": {"O*": 23, "AlO*": 5.5}}}, "rev-vdW-DF2, if every adsorbate crowds every other": {"50 to 325 °C": "no growth of RuAl, with solid Al2O3 favoured", "350 to 650 °C": "no growth of RuAl, with solid Al2O3 favoured; the co-reactant by itself, from the clean face, goes on depositing its own metal"}}, "one_simulated_cycle": {"about": "Cycle 100 of rev-vdW-DF2's simulation at 400 °C, on each nm². Only the largest amounts are given.", "doses": [{"dose": "RuO4", "gases_given_off_less_taken_up": {}, "left_after_its_purge": {"O*": 23, "AlO*": 5.5}, "change_in_solids": {}}, {"dose": "Al(CH3)3", "gases_given_off_less_taken_up": {}, "left_after_its_purge": {"O*": 23, "AlO*": 5.5}, "change_in_solids": {}}]}, "simulated_window_up_to_400_°C": {"rev-vdW-DF2": "none", "r²SCAN+rVV10": "none", "optB88-vdW": "none", "RPBE": "none", "agreement": "No functional has one.", "rev-vdW-DF2, if every adsorbate crowds every other": "none"}}